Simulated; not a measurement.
{"formula": "MgZrN2", "space_group": "R-3m", "property": "Bader charges", "method": {"name": "r²SCAN, with Bader's analysis of the density", "program": "our DFT code", "known_error": "In our tests on over 100 crystals, our DFT code's and VASP's mean charges of an element differed by 0.01 e in the median, and by about 0.3 e at most, in perchlorates, where our DFT code's match a calculation with all the electrons."}, "notes": ["A Bader charge is not an oxidation state: in a salt it's usually smaller, and in an alloy it also counts how the atoms share the space.", "Our own script averages the atoms' charges, and gives any maximum of the density on a bond between two like atoms of a non-metal or metalloid to those atoms.", "The remaining notes are on the crystal's structure and ground state.", "The gap in r²SCAN is typically 20 to 30% too narrow, by our tests."], "caution": "The crystal's structure or ground state is in some doubt; see the notes after the results.", "values": {"mean_charges_e": {"Mg": 1.72, "Zr": 2.32, "N": -2.02}, "mean_basin_volumes_Å3": {"Mg": 5.0, "Zr": 10.4, "N": 15.3}}, "structure": {"cell": {"a": 3.214, "c": 15.383}, "sites": [["Mg", "3a", 0, 0, 0], ["Zr", "3b", 0, 0, 0.5], ["N", "6c", 0, 0, 0.2461]], "relaxed_in": "r²SCAN", "starting_structure": "a calculated one from the Alexandria database"}, "ground_state": {"method": "r²SCAN", "program": "our DFT code", "energy_above_hull_meV_per_atom": 11, "magnetic_order": "none"}, "notes_on_the_results": {"notes": ["The remaining notes are on the crystal's structure and ground state.", "The crystal lies 11 meV per atom above another structure of this formula, one from the Materials Project in space group I4_1/amd."]}, "run_times": {"this_property": ["Our DFT code, r²SCAN single point with Bader charges (4 atoms, 864 k-points): 5 s on 4 vCPUs (AMD EPYC)."]}}